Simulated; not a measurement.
{"material": "amorphous Ti₄₈La₃₅Nb₁₇ oxide", "family": "optical oxide films and glasses", "design": {"base": "Ti", "second": "La", "second_percent": 35, "third": "Nb", "third_percent": 17, "fourth": null, "fourth_percent": 0}, "nominal_atomic_percent": {"La": 12.03, "Nb": 5.84, "O": 65.64, "Ti": 16.49}, "method": "One cell of this glass, which learned potentials quenched from the melt and DFT then relaxed. One cell's values scatter about the glass's. Springs kept the hot anions from pairing. So fast a quench leaves more disorder than a real glass has, and the composition may really crystallise or unmix. VASP then calculated the cells in r²SCAN+rVV10 at one k-point, without spin. A cell counts as relaxed if no force is over 0.15 eV/Å. A learned potential proposes how the ions follow a strain or a field, and directions in which it slides are pinned. That can leave one cell's modulus a fifth too high. The moduli are Voigt's averages, an upper bound. Neighbours are counted within 1.32 times the cation's usual distance to its three nearest anions, and their means are over the cations. The mean bond length averages each kind of bond's median. The formation energy is from the elements' crystals and molecules, whose runs had their own cutoff and k-meshes, with no correction. The electrons' responses are plain r²SCAN's. The spectrum is of independent electrons on a finer mesh, with the empty bands raised by HSE06's shift. Tauc's line is fitted where α is 30,000 to 200,000 per cm, and no gap is given where it ends well below the cells' lowest transitions. The index is at 633 nm, from ε∞ in a finite field, with that spectrum's dispersion.", "check_against_measurements": {"summary": "Against measurements on dense films and bulk glasses of oxides and oxynitrides, this method's mean error, and its root-mean-square error in a change, were: density 1% low and 5% (45 cases); Young's modulus 18% low and 21% (29 cases); index 1% high and 3% (34 cases); dielectric constant κ 3% low and 37% (76 cases); Tauc gap 13% low and 23% (31 cases, and 1 with no value). Over amorphous materials of all sorts, they were 1% high and 2% for 50 bond lengths, and 1% high and 13% for 53 coordination numbers. No formation energy or thermal conductivity was compared.", "properties": {"density": {"bar": "met", "least_change_taken_as_resolved": "12%"}, "Young's modulus": {"bar": "missed, with an error in a change of 21% (23% among films), against a bar of 11% and 64% for predicting no change", "least_change_taken_as_resolved": "26%"}, "refractive index": {"bar": "missed, with an error in a change of 4.1% among films, against a bar of 3.5% and 19% for predicting no change", "least_change_taken_as_resolved": "7%"}, "dielectric constant κ": {"bar": "missed, with an error in a change of 37% (45% among films), against a bar of 15% and 90% for predicting no change", "least_change_taken_as_resolved": "57%"}, "Tauc gap": {"bar": "missed, with an error in a change of 23%, against a bar of 9% and 39% for predicting no change", "least_change_taken_as_resolved": "26%"}, "mean bond length": {"bar": "missed, with an error in a change of 2.7% among films, against a bar of 2% and 22% for predicting no change", "least_change_taken_as_resolved": "4%"}, "mean coordination number": {"bar": "missed, with an error in a change of 13% (15% among films), against a bar of 10% and 69% for predicting no change", "least_change_taken_as_resolved": "17%"}}}, "known_limit": "In the comparison with measurements, five of nine films with much La or Zr had a calculated κ of 1.6 to 1.8 times the measured one, though two of LaLuO₃ had a third too little. So a rise in κ that comes from adding either may not be real.", "atoms_in_the_cell": {"La": 12, "Nb": 6, "O": 65, "Ti": 16}, "density_g_per_cm3": 5.155, "youngs_modulus_gpa": 107.046, "mean_coordination": 6.441, "mean_bond_length_angstrom": 2.196, "formation_energy_ev_per_atom": -3.459, "static_dielectric_constant": 26.413, "refractive_index": 2.22, "tauc_gap_ev": 4.314, "bulk_modulus_gpa": 96.565, "shear_modulus_gpa": 40.694, "electronic_dielectric_constant": 4.707, "hse06_gap_between_levels_at_gamma_ev": 4.415, "failures": [], "structure_from_the_learned_potential": {"cubic_cell_side_angstrom": 10.905, "positions_angstrom": {"La": [[5.733, 10.249, 6.861], [8.345, 5.047, 1.19], [6.529, 2.857, 9.44], [8.97, 8.398, 2.858], [0.557, 2.733, 6.015], [3.013, 5.801, 3.97], [4.068, 5.424, 0.288], [6.857, 3.499, 5.809], [9.501, 5.398, 8.068], [3.099, 1.268, 0.563], [1.398, 10.125, 8.514], [5.113, 9.3, 2.831]], "Nb": [[0.641, 0.218, 3.339], [5.644, 2.922, 2.376], [6.24, 6.971, 5.212], [0.608, 7.051, 10.217], [1.777, 3.573, 9.272], [8.167, 0.886, 3.785]], "O": [[2.093, 0.603, 4.799], [3.457, 7.427, 1.808], [6.982, 8.412, 4.292], [2.233, 8.87, 6.71], [2.261, 1.363, 8.547], [4.079, 9.682, 8.599], [5.083, 3.095, 4.185], [2.245, 9.747, 2.906], [10.498, 0.651, 7.014], [7.257, 10.676, 2.525], [6.168, 9.767, 0.039], [0.682, 6.798, 8.295], [5.194, 1.072, 8.59], [7.605, 2.619, 3.123], [1.849, 5.277, 10.098], [5.096, 3.476, 7.486], [4.216, 1.274, 6.125], [4.362, 5.933, 8.548], [4.856, 7.156, 3.93], [0.278, 4.393, 4.156], [7.392, 7.3, 1.355], [9.399, 6.11, 3.001], [4.06, 3.254, 1.421], [8.072, 2.294, 7.684], [10.54, 10.069, 2.154], [1.74, 7.674, 4.587], [10.155, 1.413, 4.01], [4.942, 5.358, 5.697], [3.641, 3.209, 9.747], [10.711, 8.815, 9.86], [7.618, 5.691, 4.926], [7.066, 1.046, 5.218], [10.616, 8.75, 7.041], [2.014, 4.806, 2.009], [1.067, 2.577, 10.711], [9.321, 3.932, 5.88], [7.211, 5.08, 7.741], [1.435, 1.656, 2.307], [4.361, 1.0, 2.877], [0.715, 7.644, 1.186], [2.414, 3.147, 4.256], [7.831, 7.267, 9.256], [6.073, 7.691, 6.947], [8.841, 3.383, 10.295], [6.293, 1.742, 0.827], [0.153, 3.641, 8.225], [2.571, 3.566, 7.339], [2.551, 8.087, 10.243], [10.346, 6.468, 5.881], [5.453, 7.495, 10.241], [2.355, 5.921, 6.349], [4.228, 9.649, 4.967], [6.316, 5.084, 10.224], [8.835, 10.075, 4.569], [10.312, 0.685, 9.693], [10.295, 3.506, 1.635], [10.018, 6.014, 10.435], [9.204, 0.988, 1.027], [8.636, 9.416, 0.454], [6.121, 4.658, 1.997], [0.378, 9.872, 4.808], [7.705, 0.689, 9.713], [8.239, 10.334, 7.297], [1.327, 10.428, 0.235], [3.795, 9.894, 0.763]], "Ti": [[4.289, 8.926, 10.145], [10.075, 2.382, 0.173], [3.88, 4.983, 7.128], [9.834, 10.03, 6.155], [3.89, 1.997, 7.802], [1.01, 3.561, 2.661], [7.399, 0.239, 0.531], [2.248, 8.671, 1.322], [2.407, 9.423, 4.938], [1.124, 7.317, 6.448], [10.401, 10.275, 0.162], [7.28, 8.211, 10.741], [3.617, 1.745, 4.385], [8.906, 0.842, 8.253], [6.284, 6.261, 8.762], [9.633, 5.341, 4.681]]}}, "structure_relaxed_by_dft": {"cubic_cell_side_angstrom": 10.909, "positions_angstrom": {"La": [[5.742, 10.253, 6.855], [8.347, 5.05, 1.204], [6.542, 2.87, 9.416], [8.974, 8.407, 2.851], [0.561, 2.739, 6.009], [2.996, 5.795, 3.984], [4.063, 5.416, 0.286], [6.872, 3.514, 5.807], [9.503, 5.416, 8.066], [3.114, 1.272, 0.54], [1.401, 10.119, 8.533], [5.102, 9.3, 2.815]], "Nb": [[0.634, 0.225, 3.344], [5.646, 2.914, 2.383], [6.225, 6.976, 5.203], [0.613, 7.043, 10.215], [1.778, 3.556, 9.271], [8.16, 0.88, 3.783]], "O": [[2.078, 0.607, 4.8], [3.464, 7.432, 1.778], [6.988, 8.405, 4.268], [2.232, 8.881, 6.711], [2.275, 1.363, 8.594], [4.065, 9.695, 8.61], [5.074, 3.076, 4.195], [2.25, 9.736, 2.917], [10.524, 0.647, 7.019], [7.25, 10.677, 2.524], [6.172, 9.771, 0.065], [0.69, 6.818, 8.301], [5.221, 1.065, 8.579], [7.608, 2.623, 3.128], [1.844, 5.264, 10.089], [5.097, 3.466, 7.483], [4.2, 1.262, 6.133], [4.377, 5.924, 8.543], [4.822, 7.179, 3.938], [0.301, 4.409, 4.159], [7.395, 7.309, 1.362], [9.408, 6.123, 3.007], [4.059, 3.258, 1.437], [8.094, 2.293, 7.668], [10.554, 10.076, 2.146], [1.734, 7.677, 4.606], [10.16, 1.418, 4.021], [4.951, 5.356, 5.69], [3.656, 3.212, 9.755], [10.713, 8.815, 9.87], [7.622, 5.7, 4.943], [7.058, 1.042, 5.22], [10.622, 8.751, 7.034], [2.022, 4.813, 2.01], [1.065, 2.573, 10.719], [9.331, 3.938, 5.872], [7.214, 5.066, 7.77], [1.444, 1.66, 2.314], [4.364, 0.999, 2.869], [0.714, 7.645, 1.187], [2.421, 3.153, 4.27], [7.827, 7.276, 9.258], [6.07, 7.713, 6.929], [8.839, 3.393, 10.316], [6.276, 1.743, 0.809], [0.161, 3.654, 8.227], [2.582, 3.541, 7.339], [2.539, 8.083, 10.235], [10.358, 6.468, 5.886], [5.458, 7.505, 10.237], [2.353, 5.907, 6.364], [4.228, 9.685, 4.969], [6.311, 5.084, 10.244], [8.842, 10.091, 4.563], [10.318, 0.681, 9.701], [10.295, 3.505, 1.648], [10.016, 6.011, 10.434], [9.195, 0.994, 1.04], [8.64, 9.427, 0.446], [6.118, 4.655, 2.015], [0.377, 9.868, 4.805], [7.717, 0.691, 9.71], [8.247, 10.345, 7.293], [1.336, 10.422, 0.236], [3.789, 9.899, 0.752]], "Ti": [[4.264, 8.911, 10.145], [10.074, 2.383, 0.185], [3.884, 4.975, 7.123], [9.843, 10.038, 6.159], [3.9, 1.985, 7.808], [1.013, 3.562, 2.659], [7.389, 0.251, 0.527], [2.236, 8.678, 1.327], [2.407, 9.444, 4.943], [1.132, 7.325, 6.443], [10.405, 10.274, 0.16], [7.288, 8.227, 10.755], [3.618, 1.734, 4.383], [8.915, 0.842, 8.257], [6.291, 6.259, 8.79], [9.646, 5.346, 4.681]]}}, "run_times": ["melt and quench on the learned potential PET-MAD-S 1.6 (with VASP's single points, to correct its pressure), 6 runs (99 to 102 atoms): 5,845 to 15,187 s each on 4 vCPUs (AMD EPYC, Intel Xeon).", "r²SCAN+rVV10 relaxation in VASP, 6 runs (99 to 102 atoms): 538 to 2,567 s each on 16 vCPUs (AMD EPYC, Intel Xeon).", "r²SCAN response to a field in VASP, 4 runs (99 to 102 atoms): 1,994 to 4,393 s each on 16 vCPUs (AMD EPYC, Intel Xeon).", "r²SCAN+rVV10 force constants in VASP, 4 runs (99 to 102 atoms): 946 to 2,299 s each on 16 vCPUs (AMD EPYC, Intel Xeon).", "r²SCAN+rVV10 elastic constants in VASP, 6 runs (99 to 102 atoms): 1,348 to 2,733 s each on 16 vCPUs (AMD EPYC, Intel Xeon).", "HSE06 levels in VASP, 4 runs (99 to 102 atoms): 343 to 694 s each on 16 vCPUs (AMD EPYC, Intel Xeon).", "r²SCAN optical spectrum in VASP, 4 runs (99 to 102 atoms): 1,029 to 1,647 s each on 16 vCPUs (AMD EPYC, Intel Xeon).", "r²SCAN response to a field in VASP (again, by damped steps, as the Born charges had missed their sum rule) (102 atoms): 2,708 s on 16 vCPUs (Intel Xeon)."]}